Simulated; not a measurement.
{"formula": "LiGeCl3", "space_group": "R3m", "property": "band gap", "method": {"name": "HSE06, without phonons or spin–orbit coupling, but for the values that name the coupling", "program": "dft"}, "notes": ["HSE06's band edges were sought on its k-mesh, at points where the ground state's bands lie at or near their edges, and where its own levels pointed to a narrower gap. So a place that symmetry doesn't fix is usually taken from those bands, and is only rough.", "If this is a halide perovskite, its gap with the coupling is far too narrow: in our tests by 0.5 eV with germanium, and in static cubic cells by 1.1 to 2.1 with tin and 1.5 with lead.", "Coordinates of k are in the reciprocal axes of the conventional cell."], "values": {"band_gap_eV": 5.26, "gap_type": "indirect", "valence_top_at": "near k = (0.29, 0.29, 0)", "conduction_bottom_at": "zone-boundary point k = (0.5, 0, 0.5)", "least_direct_gap_eV": 5.33, "least_direct_gap_at": "zone-boundary point k = (0.5, 0, 0.5)", "band_gap_with_spin_orbit_eV": 5.24}, "structure": {"cell": {"a": 6.869, "c": 9.271}, "sites": [["Li", "3a", 0, 0, 0], ["Ge", "3a", 0, 0, 0.3427], ["Cl", "9b", 0.1736, 0.8264, 0.858]], "relaxed_in": "r²SCAN+rVV10", "starting_structure": "a calculated one from the Alexandria database"}, "ground_state": {"method": "r²SCAN+rVV10", "program": "dft", "energy_above_hull_meV_per_atom": 32, "band_gap_eV": 4.54, "magnetic_order": "none"}, "notes_on_the_results": {"notes": ["The gap with spin–orbit coupling is HSE06's, less the 0.02 eV that the coupling takes from the gap in r²SCAN on this structure.", "The remaining notes are on the crystal's structure and ground state.", "Another structure of this formula, one built by analogy in space group R3c, lies 9 meV per atom below the crystal."], "on_the_method": {"known_error": "In our tests on ten ionic halides to which it gave 4 to 6 eV, HSE06 was 1.1 to 2.6 eV narrower than the measured band gap."}}, "run_times": {"this_property": ["HSE06 single point with band energies (5 atoms, 50 k-points, bands at 4 k-points): 13 s on 16 vCPUs (Intel Xeon).", "r²SCAN single point, 2 runs (5 atoms): 8 s (80 k-points) and 8 s (400 k-points) on 4 vCPUs (Intel Xeon).", "r²SCAN single point with band energies, 2 runs (5 atoms, 80 k-points): 10 s (bands at 69 k-points) and 13 s (bands at 34 k-points) on 4 vCPUs (Intel Xeon).", "r²SCAN+SOC single point with band energies (5 atoms, 80 k-points, with a search for the band edges over many further k-points): 8 s on 16 vCPUs (Intel Xeon).", "Together these used 8.2 vCPU-minutes.", "Of these, the runs added for a study of the band edges with spin–orbit coupling (methods run: r²SCAN, r²SCAN+SOC) used 4.7 vCPU-minutes.", "A calculation may also rest on runs that weren't added for it."]}}